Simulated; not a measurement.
{"formula": "MgZr6Zn2", "space_group": "C2/m", "property": "plasma frequency and Fermi velocity", "method": {"name": "r²SCAN", "program": "The DFT code and BoltzTraP2 26.3.1", "known_error": "In our tests on 28 metals, its plasma frequencies missed the measured ones by 13% in the median and were mostly too high, most of all in the magnets Fe and FeSn, at 1.7 and 2.6 times the measured."}, "notes": ["BoltzTraP2 interpolated the bands from 2378 irreducible k-points. The sums over the Fermi surface are at 300 K, without spin–orbit coupling. The plasma frequency is Drude's, unscreened. All electrons are taken to have one mean free path λ, which isn't calculated. Correlations that make electrons heavier are left out."], "values": {"plasma_frequency_eV": 2.84, "rms_fermi_velocity_1e5_m_per_s": 2.78, "resistivity_times_mean_free_path_1e-16_ohm_m2": 18.4, "lowest_plasma_frequency_eV": 2.64, "highest_plasma_frequency_eV": 3.02, "resistivity_times_mean_free_path_along_best_axis_1e-16_ohm_m2": 16.8, "resistivity_times_mean_free_path_along_worst_axis_1e-16_ohm_m2": 20.4}, "structure": {"cell": {"a": 11.566, "b": 3.219, "c": 10.534, "beta": 106}, "sites": [["Mg", "2a", 0, 0, 0], ["Zr", "4i", 0.0275, 0, 0.3495], ["Zr", "4i", 0.3116, 0, 0.4029], ["Zr", "4i", 0.3197, 0, 0.121], ["Zn", "4i", 0.3631, 0, 0.8154]], "relaxed_in": "r²SCAN", "starting_structure": "a calculated one from the Alexandria database"}, "ground_state": {"method": "r²SCAN", "program": "dft", "energy_above_hull_meV_per_atom": 87, "magnetic_order": "none"}, "notes_on_the_results": {"notes": ["The plasma frequency is 3.02 eV along b, 2.85 at 6° from [101] and 2.64 along [10−1], with a root mean square of 2.84. On their own k-mesh, these sums have 0.84 states per eV and atom at the Fermi level.", "The resistivity times λ is 16.8 × 10⁻¹⁶ Ω m² along b, 18.3 at 5° from [101] and 20.4 along [10−1], with a harmonic mean of 18.4."]}, "run_times": {"this_property": ["r²SCAN single point with band energies, 8 runs (9 atoms, 240 k-points): from 12 s (bands at 320 k-points) to 78 s (bands at 1,189 k-points) on 16 vCPUs, summing to 3.3 min.", "BoltzTraP2, band interpolation and Boltzmann transport, 4 runs (9 atoms, 7 bands): from 3 s (124 irreducible k-points) to 24 s (2,378 irreducible k-points) on 4 vCPUs (Intel Xeon), summing to 34 s.", "Together these used 55 vCPU-minutes."]}}